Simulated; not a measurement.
{"formula": "NiPd3Se6", "space_group": "R3", "property": "orbital make-up of the electronic states", "method": {"name": "r²SCAN, with Löwdin's projections of the states", "program": "our DFT code", "known_error": "In our tests on 61 crystals, our DFT code and VASP agreed within 0.05 eV on a centre and 1 point on a share nine times in ten, but another choice of orbitals often changes a share by 10 to 60% of itself, and typically moves a centre by 0.1 eV, or by 0.3 for an early metal's d and 0.7 for a metal's p."}, "notes": ["Our DFT code projects the states on free atoms' orbitals, made orthogonal by Löwdin's method, and our own script averages over energy, so counts and shares are approximate.", "A shell's centre is the mean energy of the middle 80% of its filled states, over all its element's atoms, and its marks are the means around their 10% and 90% points. Its count includes its share of the bonds, so a formally empty shell has one too.", "Energies are from the Fermi level, and states are counted down to −12 eV, or −17 for Se 4p. A shell may have gaps between its marks, so its centre is a mean and needn't be a level. Weight in a distant band can pull a mark far out, and the centre too.", "Densities of states are of both spins, and are converged to about 5%, except beside narrow peaks and in dips. Those at the Fermi level are averaged over about 0.1 eV, so beside a steep edge they take in its tail.", "The rest of the states lies in shells that aren't named, such as most elements' outer s, or in no orbital, as between the atoms. Most metals' empty p shells aren't projected on, so their neighbours' counts and shares take in part of that weight.", "These states are calculated without spin–orbit coupling, which would split Se 4p.", "The remaining notes are on the crystal's structure and ground state.", "Without a U, r²SCAN can turn an insulating sulfide or selenide with moments into a metal, as r²SCAN did GaV₄S₈ in our tests, though most such metals had no gap in HSE06 either."], "caution": "The crystal's structure or ground state is in some doubt; see the notes after the results.", "values": {"filled_shells": {"Ni 3d": {"electrons_per_atom": 8.7, "centre_eV": -2.34, "lower_mark_eV": -4.2, "upper_mark_eV": -1.0}, "Pd 4d": {"electrons_per_atom": 8.8, "centre_eV": -3.67, "lower_mark_eV": -5.6, "upper_mark_eV": -1.8}, "Se 4p": {"electrons_per_atom": 4.3, "centre_eV": -3.65, "lower_mark_eV": -6.1, "upper_mark_eV": -0.9}}, "states_at_the_fermi_level_per_eV_per_atom": 0.45, "mean_states_per_eV_per_atom_in_ranges_from_the_fermi_level": {"−1.5 to 0 eV": 0.57, "−0.3 to 0 eV": 0.45, "0 to 0.3 eV": 0.54, "0 to 1.5 eV": 0.59}, "shares_at_the_fermi_level_percent": {"Se 4p": 55, "Pd 4d": 25, "Ni 3d": 13, "the rest": 7}, "states_at_the_fermi_level_per_eV_per_atom_of_its_element": {"Ni 3d": 0.58, "Pd 4d": 0.37, "Se 4p": 0.41}}, "structure": {"cell": {"a": 6.389, "c": 16.688}, "sites": [["Ni", "3a", 0, 0, 0], ["Pd", "3a", 0, 0, 0.1946], ["Pd", "3a", 0, 0, 0.499], ["Pd", "3a", 0, 0, 0.6928], ["Se", "9b", 0.0044, 0.7037, 0.093], ["Se", "9b", 0.0145, 0.3608, 0.2643]], "relaxed_in": "r²SCAN", "starting_structure": "a calculated one from the Alexandria database"}, "ground_state": {"method": "r²SCAN", "program": "our DFT code", "energy_above_hull_meV_per_atom": 60, "magnetic_order": "antiferromagnetic", "kind_of_order_is_decided_in_this_method": false}, "notes_on_the_results": {"notes": ["Within 1.5 eV of the Fermi level the density of states, per eV and atom and averaged over about 0.1 eV, is highest (0.89) at the upper end of that range. Within 1.5 eV of the Fermi level it is lowest (0.44) at −0.05 eV.", "The remaining notes are on the crystal's structure and ground state.", "The magnetic order is undecided, since the lowest states are too close to rank with confidence. DFT often gives a metal weak moments that the real one lacks, so this one's may not be real."]}, "run_times": {"this_property": ["Our DFT code, r²SCAN single point with density of states (20 atoms, 196 k-points, 1,008-point k-mesh for the density of states, spin-polarised): 21 min on 16 vCPUs (AMD EPYC)."]}}